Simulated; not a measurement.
{"material": "amorphous SiO₂/largely crystalline HfO₂ with an oxide layer of 50% Ac and 50% Tl, at 3.6×10¹⁴ cations/cm²", "family": "thinner and thicker dipole layers between amorphous silica and largely crystalline hafnia", "design": {"dopant": "Ac", "codopant": "Tl", "share": 50, "cations": 4}, "added_cations_1e14_per_cm2": {"Ac": 1.81, "Tl": 1.81}, "method": "Learned potentials made this structure. NEP89 quenched the two films, and PET-MAD relaxed them, and then, with every mass set to 25 u, melted the middle of the stack at 5000 K, held it at 3200 K for 4.5 ps, cooled it to 1400 K in 9 ps and then to 100 K, and relaxed it. r²SCAN at 500 eV (PAW, Γ point, dipole correction) then relaxed it for up to 12 steps, towards 0.12 eV/Å. Atoms tagged 0 stayed where the potentials put them, and those tagged 2 moved as one body. The undoped stacks' and crystalline oxides' values were calculated beforehand in the DFT code, with the same PAW files. A threshold shift is the vacuum step of a blank, which is the same stack with a layer of HfO₂, less this stack's. The blank's layer has as many cations as this one. What HSE06 adds to the blank is taken from a blank with eight. No cell was tested for whether bonds still join the silica to the hafnia.", "check_against_measurements": "At this dose the method failed its check. With La, Al and Y, mean shifts from the blank were 0.165 V off, where predicting no shift gives 0.166, though the three came out in the measured order. From the stack with no layer, which wasn't the check's zero, they were 0.05 V off. The measured values were interpolated or scaled from other doses, and the other elements and quantities are unchecked at this one. No measured shift was compared for Ac. No measured shift was compared for Tl.", "limits": "There is no silicon channel, gate metal or fixed charge, and the layer was put at the interface by hand. The potentials have no explicit long-range electrostatics. PET-MAD's energies favour large dipoles more than r²SCAN's do, so it probably exaggerates differences between layers. The slab's free faces can set its gap. The melt's height is fixed by an assumed volume for each oxide, which the added thickness mostly repeats.", "note": "This is one small glass. Its step scatters from glass to glass by 0.6 to 1.2 V, depending on the layer, so only the mean of many is a prediction. A state's shares are as the DFT code divides it among the atoms, and another division would give other shares.", "zero_of_the_shifts": "The blank only adds HfO₂ to HfO₂, which should shift nothing, yet its vacuum step lies 0.21 ± 0.05 V from that of the stack with no layer, for an unknown cause. So the zero of these shifts is unsure by about that much, and those from the blank were mostly more negative than the measured ones.", "threshold_shift_of_all_cells_V": {"mean": -0.551, "standard_error": 0.073, "cells": 127, "mean_from_the_stack_with_no_layer": -0.332}, "r2SCAN": {"vacuum_step_hafnia_less_silica_eV": -1.116, "slab_gap_eV": 4.206, "highest_filled_state_shares": {"O": 0.89, "Si": 0.01, "Hf": 0.02, "Tl": 0.07, "Ac": 0.01}, "lowest_empty_state_shares": {"O": 0.36, "Si": 0.01, "Hf": 0.19, "Tl": 0.43, "Ac": 0.01}, "threshold_shift_V": 0.033, "largest_force_left_eV_per_angstrom": 0.12, "dopants": {"Ac": {"effective_coordination_number": 4.95, "oxygen_bond_angstrom": 2.483, "share_of_its_oxygens_on_Si": 0.44, "share_of_its_oxygens_on_Hf": 0.67}, "Tl": {"effective_coordination_number": 3.79, "oxygen_bond_angstrom": 2.71, "share_of_its_oxygens_on_Si": 0.7, "share_of_its_oxygens_on_Hf": 0.5}}, "Si_O_Si_bridges": 44, "oxygens_on_one_Si": 8, "O_O_bonds": 0}, "structure_from_the_learned_potentials": {"cell_angstrom": [10.5, 10.5, 28.0], "elements": "O O Si Si Si Si O Si O O O Si O O O O O O O O Si Si Si Si O O O O O O O Si O O O O O O Si O Si O O O Si Si Si Si O O Si Si Si O O O Si O O O O O O Si Si Si O O O O O O Hf O O O Hf O Hf O O Hf Hf O Hf O O O O Hf O Hf Hf O O O O O O O O O O O O O O O O Hf O O Hf Hf O Hf O O O O Hf Hf Hf O Hf Hf Hf Hf O O O O O O Hf O O O O Hf Hf O O Hf Tl O Tl O O Ac Ac O", "tags": "01000011111001110101001001000010001001101101101111101111101100010011000011211122222122212221112211222121211111121222211212121221121122211211212111111111", "positions_angstrom": [[1.488, 1.186, 6.913], [3.405, 1.215, 10.12], [5.208, 3.607, 6.257], [2.001, 6.512, 8.478], [0.108, 1.765, 7.607], [2.524, 10.424, 6.687], [9.008, 2.688, 10.963], [9.063, 3.428, 14.522], [2.622, 3.597, 10.873], [3.264, 1.972, 12.799], [3.039, 5.99, 11.94], [10.142, 4.735, 7.907], [2.964, 9.984, 8.206], [0.145, 6.289, 11.69], [4.91, 9.634, 10.082], [5.247, 2.704, 14.619], [0.076, 7.246, 5.113], [6.14, 10.134, 12.528], [6.92, 10.474, 6.126], [4.757, 7.985, 11.957], [5.449, 0.636, 6.459], [6.545, 5.991, 6.399], [3.741, 4.718, 11.274], [3.738, 6.014, 6.122], [5.057, 3.62, 7.873], [6.742, 3.835, 9.837], [7.717, 6.801, 5.643], [5.443, 2.107, 5.78], [2.614, 6.814, 5.289], [1.752, 9.341, 5.755], [1.934, 7.225, 9.888], [5.653, 4.68, 8.937], [9.348, 0.839, 7.098], [1.266, 7.563, 7.482], [7.284, 8.667, 10.727], [9.539, 5.99, 7.087], [3.376, 6.123, 7.707], [1.823, 8.307, 12.042], [8.261, 4.009, 10.36], [9.103, 8.836, 6.228], [3.26, 7.51, 12.46], [0.251, 1.739, 9.18], [10.342, 3.314, 7.127], [7.747, 4.066, 15.3], [4.054, 3.211, 13.626], [9.23, 7.217, 6.043], [2.565, 2.015, 11.282], [5.795, 9.133, 11.335], [4.556, 5.222, 9.975], [9.132, 4.498, 9.117], [10.069, 1.508, 10.618], [4.172, 0.146, 9.084], [0.758, 7.6, 10.951], [4.721, 4.049, 12.384], [8.775, 6.939, 13.39], [9.966, 8.339, 10.206], [9.354, 5.732, 12.519], [7.96, 9.428, 8.323], [0.981, 1.514, 11.508], [9.131, 0.176, 10.55], [6.523, 4.466, 5.831], [3.907, 4.44, 5.694], [3.986, 0.092, 5.94], [8.575, 9.261, 9.907], [1.427, 7.761, 5.865], [8.323, 10.082, 6.896], [9.777, 4.515, 13.52], [3.29, 7.446, 14.069], [5.176, 6.732, 5.932], [1.083, 5.178, 8.518], [6.45, 5.825, 8.049], [5.37, 0.556, 8.079], [7.66, 1.795, 18.763], [4.218, 5.086, 17.153], [7.477, 4.213, 21.064], [2.315, 7.958, 19.198], [5.897, 9.672, 17.568], [9.149, 5.77, 19.15], [7.478, 7.994, 22.443], [0.483, 6.747, 20.862], [3.978, 4.218, 21.074], [5.728, 5.329, 21.348], [3.976, 7.997, 22.449], [8.852, 9.275, 15.401], [5.728, 0.085, 21.356], [0.478, 4.218, 21.074], [9.228, 1.448, 22.836], [5.697, 5.58, 19.284], [2.227, 1.453, 22.843], [3.978, 2.749, 22.467], [5.728, 1.45, 22.834], [0.597, 6.57, 18.712], [7.226, 6.8, 18.754], [2.234, 2.614, 18.375], [2.228, 9.145, 22.88], [2.228, 3.897, 22.887], [7.56, 0.644, 17.108], [9.231, 0.4, 19.178], [9.224, 3.893, 22.885], [0.481, 9.472, 21.064], [3.97, 1.5, 20.88], [5.98, 9.35, 15.643], [2.226, 6.702, 22.827], [8.808, 2.01, 13.836], [7.476, 1.495, 20.878], [9.506, 2.913, 18.565], [5.359, 5.633, 15.006], [7.191, 3.525, 17.837], [0.191, 5.598, 17.045], [5.778, 3.939, 16.38], [3.882, 10.275, 17.457], [3.966, 6.748, 20.863], [9.247, 9.752, 17.247], [0.48, 7.995, 22.448], [5.73, 9.141, 22.875], [2.228, 0.091, 21.361], [7.478, 9.468, 21.057], [0.594, 0.311, 17.171], [7.754, 8.667, 18.118], [3.976, 9.472, 21.064], [2.119, 9.204, 17.757], [0.478, 2.748, 22.468], [3.843, 1.491, 18.647], [9.229, 6.698, 22.815], [0.589, 1.645, 18.751], [9.228, 5.329, 21.347], [2.227, 5.335, 21.352], [3.852, 6.482, 18.656], [5.839, 0.568, 19.186], [5.731, 3.895, 22.886], [4.938, 2.387, 17.298], [2.144, 0.19, 19.265], [5.726, 6.701, 22.814], [0.48, 1.5, 20.881], [7.478, 2.746, 22.464], [2.907, 7.36, 16.854], [5.385, 7.885, 18.301], [9.226, 9.138, 22.873], [8.234, 5.146, 11.508], [9.066, 4.454, 17.207], [9.229, 0.085, 21.357], [0.171, 8.328, 17.724], [7.476, 6.741, 20.86], [3.466, 5.928, 15.394], [1.008, 1.438, 14.72], [2.186, 5.417, 19.235], [0.357, 7.704, 14.787], [3.027, 4.144, 14.489], [7.604, 6.038, 16.949], [6.888, 0.762, 14.383], [7.038, 7.318, 14.882], [10.017, 3.227, 15.834]]}, "structure_after_r2SCAN": {"cell_angstrom": [10.5, 10.5, 28.0], "elements": "O O Si Si Si Si O Si O O O Si O O O O O O O O Si Si Si Si O O O O O O O Si O O O O O O Si O Si O O O Si Si Si Si O O Si Si Si O O O Si O O O O O O Si Si Si O O O O O O Hf O O O Hf O Hf O O Hf Hf O Hf O O O O Hf O Hf Hf O O O O O O O O O O O O O O O O Hf O O Hf Hf O Hf O O O O Hf Hf Hf O Hf Hf Hf Hf O O O O O O Hf O O O O Hf Hf O O Hf Tl O Tl O O Ac Ac O", "tags": "01000011111001110101001001000010001001101101101111101111101100010011000011211122222122212221112211222121211111121222211212121221121122211211212111111111", "positions_angstrom": [[1.488, 1.186, 6.913], [3.394, 1.223, 10.093], [5.208, 3.607, 6.257], [2.001, 6.512, 8.478], [0.108, 1.765, 7.607], [2.524, 10.424, 6.687], [8.988, 2.681, 10.93], [8.987, 3.376, 14.486], [2.574, 3.593, 10.839], [3.225, 1.945, 12.752], [2.979, 5.99, 11.903], [10.142, 4.735, 7.907], [2.964, 9.984, 8.206], [0.114, 6.324, 11.746], [4.903, 9.639, 10.085], [5.047, 2.736, 14.656], [0.076, 7.246, 5.113], [6.141, 9.992, 12.547], [6.92, 10.474, 6.126], [4.737, 7.91, 11.895], [5.449, 0.636, 6.459], [6.545, 5.991, 6.399], [3.692, 4.714, 11.248], [3.738, 6.014, 6.122], [5.057, 3.62, 7.873], [6.738, 3.839, 9.835], [7.717, 6.801, 5.643], [5.443, 2.107, 5.78], [2.614, 6.814, 5.289], [1.752, 9.341, 5.755], [1.905, 7.21, 9.885], [5.653, 4.68, 8.937], [9.348, 0.839, 7.098], [1.266, 7.563, 7.482], [7.266, 8.615, 10.68], [9.539, 5.99, 7.087], [3.376, 6.123, 7.707], [1.804, 8.351, 11.977], [8.258, 4.018, 10.354], [9.103, 8.836, 6.228], [3.214, 7.518, 12.406], [0.232, 1.724, 9.177], [10.342, 3.314, 7.127], [7.622, 3.971, 15.211], [3.92, 3.22, 13.594], [9.23, 7.217, 6.043], [2.528, 2.007, 11.247], [5.784, 9.068, 11.307], [4.539, 5.213, 9.965], [9.126, 4.51, 9.11], [10.043, 1.493, 10.613], [4.172, 0.146, 9.084], [0.728, 7.595, 10.942], [4.648, 4.047, 12.374], [8.698, 6.897, 13.451], [9.944, 8.319, 10.182], [9.323, 5.722, 12.56], [7.96, 9.428, 8.323], [0.955, 1.496, 11.49], [9.11, 0.157, 10.539], [6.523, 4.466, 5.831], [3.907, 4.44, 5.694], [3.986, 0.092, 5.94], [8.561, 9.24, 9.897], [1.427, 7.761, 5.865], [8.323, 10.082, 6.896], [9.738, 4.466, 13.506], [3.207, 7.492, 14.006], [5.176, 6.732, 5.932], [1.083, 5.178, 8.518], [6.45, 5.825, 8.049], [5.37, 0.556, 8.079], [7.261, 1.755, 18.664], [3.857, 5.111, 17.024], [7.063, 4.175, 20.942], [1.913, 7.939, 19.067], [5.503, 9.621, 17.457], [8.743, 5.727, 19.027], [7.064, 7.956, 22.321], [0.069, 6.709, 20.74], [3.564, 4.181, 20.952], [5.314, 5.292, 21.226], [3.562, 7.959, 22.327], [8.488, 9.35, 15.279], [5.314, 0.048, 21.234], [0.064, 4.18, 20.952], [8.814, 1.41, 22.714], [5.276, 5.521, 19.165], [1.813, 1.415, 22.722], [3.564, 2.711, 22.345], [5.314, 1.412, 22.712], [0.191, 6.566, 18.587], [6.813, 6.724, 18.618], [1.843, 2.575, 18.245], [1.814, 9.107, 22.758], [1.814, 3.86, 22.765], [7.169, 0.609, 17.019], [8.825, 0.342, 19.065], [8.81, 3.855, 22.763], [0.067, 9.434, 20.942], [3.556, 1.462, 20.759], [5.629, 9.335, 15.55], [1.812, 6.665, 22.705], [8.788, 1.959, 13.784], [7.062, 1.457, 20.756], [9.135, 2.85, 18.478], [5.067, 5.607, 14.912], [6.888, 3.491, 17.768], [-0.251, 5.669, 16.904], [5.5, 4.024, 16.356], [3.505, 10.283, 17.327], [3.552, 6.71, 20.741], [8.862, 9.725, 17.167], [0.066, 7.957, 22.326], [5.316, 9.103, 22.753], [1.814, 0.053, 21.239], [7.064, 9.43, 20.935], [0.205, 0.282, 17.044], [7.375, 8.552, 17.915], [3.562, 9.434, 20.942], [1.738, 9.183, 17.619], [0.064, 2.71, 22.346], [3.47, 1.481, 18.529], [8.815, 6.66, 22.694], [0.217, 1.601, 18.624], [8.814, 5.291, 21.226], [1.813, 5.297, 21.23], [3.447, 6.472, 18.536], [5.446, 0.506, 19.081], [5.317, 3.857, 22.764], [4.601, 2.497, 17.338], [1.745, 0.15, 19.151], [5.312, 6.663, 22.692], [0.066, 1.462, 20.759], [7.064, 2.708, 22.342], [2.555, 7.362, 16.729], [4.998, 7.863, 18.25], [8.812, 9.1, 22.752], [8.236, 5.156, 11.496], [8.738, 4.39, 17.11], [8.815, 0.047, 21.235], [-0.215, 8.326, 17.621], [7.062, 6.704, 20.738], [3.17, 5.92, 15.275], [0.981, 1.526, 14.755], [1.776, 5.4, 19.106], [0.072, 8.126, 14.567], [2.791, 4.123, 14.348], [7.073, 5.873, 16.832], [6.775, 0.78, 14.384], [6.705, 7.364, 14.707], [9.883, 3.201, 15.843]]}, "run_times": ["melt and quench of 2 cells with the learned potential PET-MAD, 64 runs (152 atoms): 2,760 to 8,044 s each on 4 vCPUs (AMD EPYC).", "r²SCAN relaxation, 127 runs (152 atoms): 263 to 1,882 s each on 16 vCPUs (AMD EPYC, Intel Xeon).", "HSE06 single point, 4 runs (152 atoms): 665 to 1,235 s each on 16 vCPUs (AMD EPYC, Intel Xeon)."]}